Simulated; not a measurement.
{"material": "amorphous SiO₂/largely crystalline HfO₂ with an oxide layer of 75% W and 25% Sr", "family": "dipole layers between amorphous silica and largely crystalline hafnia", "design": {"dopant": "W", "codopant": "Sr", "share": 25}, "added_cations_1e14_per_cm2": {"Sr": 1.81, "W": 5.44}, "method": "Learned potentials made this structure. NEP89 quenched the two films, and PET-MAD relaxed them, and then, with every mass set to 25 u, melted the middle of the stack at 5000 K, held it at 3200 K for 4.5 ps, cooled it to 1400 K in 9 ps and then to 100 K, and relaxed it. r²SCAN at 500 eV (PAW, Γ point, dipole correction) then relaxed it for up to 12 steps, towards 0.12 eV/Å. Atoms tagged 0 stayed where the potentials put them, and those tagged 2 moved as one body. The undoped stacks' and crystalline oxides' values were calculated beforehand in the DFT code, with the same PAW files. A threshold shift is the vacuum step of a blank, which is the same stack with a layer of HfO₂, less this stack's.", "check_against_measurements": "This method missed its check: for six elements, differences between mean shifts were 0.32 V off, where 0.25 was allowed and predicting no change gives 0.44. That supports a large change's direction, and not its size. The other quantities are unchecked. Measured with Sr alone, in other stacks: the most negative of five caps of unknown dose (Kirsch et al., Applied Physics Letters, 2008), whose shifts were 0.25 to 0.6 V in size (Sivasubramani et al., VLSI Symposium 2007). No measured shift was compared for W.", "limits": "There is no silicon channel, gate metal or fixed charge, and the layer was put at the interface by hand. The potentials have no explicit long-range electrostatics. PET-MAD's energies favour large dipoles more than r²SCAN's do, so it probably exaggerates differences between layers. The slab's free faces can set its gap. The melt's height is fixed by an assumed volume for each oxide, which the added thickness mostly repeats.", "note": "This is one small glass. Its step scatters from glass to glass by 0.6 to 1.2 V, depending on the layer, so only the mean of many is a prediction. A state's shares are as the DFT code divides it among the atoms, and another division would give other shares.", "zero_of_the_shifts": "The blank only adds HfO₂ to HfO₂, which should shift nothing, yet its vacuum step lies 0.26 ± 0.05 V from that of the stack with no layer, for an unknown cause. So the zero of these shifts is unsure by about that much, and those from the blank were mostly more negative than the measured ones.", "threshold_shift_of_all_cells_V": {"mean": -0.501, "standard_error": 0.077, "cells": 128, "mean_from_the_stack_with_no_layer": -0.236}, "r2SCAN": {"vacuum_step_hafnia_less_silica_eV": -3.122, "slab_gap_eV": 1.318, "highest_filled_state_shares": {"O": 0.96, "Si": 0.03, "Hf": 0.0, "Sr": 0.01, "W": 0.0}, "lowest_empty_state_shares": {"O": 0.41, "Si": 0.01, "Hf": 0.03, "Sr": 0.0, "W": 0.54}, "threshold_shift_V": 2.095, "largest_force_left_eV_per_angstrom": 0.313, "dopants": {"Sr": {"effective_coordination_number": 5.01, "oxygen_bond_angstrom": 2.536, "share_of_its_oxygens_on_Si": 0.54, "share_of_its_oxygens_on_Hf": 0.0}, "W": {"effective_coordination_number": 4.13, "oxygen_bond_angstrom": 1.801, "share_of_its_oxygens_on_Si": 0.25, "share_of_its_oxygens_on_Hf": 0.38}}, "Si_O_Si_bridges": 44, "oxygens_on_one_Si": 9, "O_O_bonds": 0}, "structure_from_the_learned_potentials": {"cell_angstrom": [10.5, 10.5, 30.0], "elements": "O Si O Si O O O O O O Si O Si O O O O Si O Si O O O Si O O Si O O O O Si Si Si O O Si O Si O O O O O O O Si Si Si O Si O Si Si O Si O O O O Si O Si Si O O O O O O Si O O Hf O O O O O O O Hf O O Hf O O Hf Hf Hf Hf O O O O O Hf O O O O O Hf O Hf Hf Hf O Hf O Hf Hf O O O Hf O Hf Hf O O O O Hf O O O O O O Hf O O Hf O O Hf O O Hf Hf O O O O Sr O W W O O W O W O O O O O O O Sr O W O O O W O O O O", "tags": "1000110001011011010110111001100111110001110011100010011110000100000001001121121222111222111222112121122121211221121121122122122221122211211222111111111111111111111111111111", "positions_angstrom": [[2.799, 1.051, 13.02], [8.499, 0.38, 6.319], [6.005, 5.307, 7.912], [9.253, 5.872, 6.854], [1.559, 6.065, 14.455], [6.818, 3.54, 9.842], [2.183, 1.842, 8.1], [8.112, 10.235, 7.763], [0.698, 2.908, 6.18], [6.044, 9.046, 9.281], [9.8, 2.844, 7.027], [2.275, 5.489, 10.696], [1.099, 1.821, 9.394], [5.594, 0.103, 7.293], [6.784, 9.223, 11.838], [7.623, 1.258, 13.296], [1.512, 9.627, 7.769], [5.857, 9.874, 10.672], [10.091, 1.973, 8.363], [9.56, 7.077, 9.709], [4.355, 4.75, 9.487], [7.318, 10.379, 5.307], [6.643, 0.699, 9.94], [3.706, 6.138, 10.192], [4.576, 6.657, 11.414], [7.854, 5.862, 6.022], [1.434, 7.113, 6.005], [9.55, 9.56, 11.935], [2.461, 1.421, 10.42], [1.994, 0.681, 5.74], [9.397, 4.352, 7.393], [8.776, 7.907, 15.208], [0.287, 9.654, 10.844], [0.891, 4.752, 10.831], [6.615, 10.303, 19.285], [0.1, 3.913, 14.959], [5.011, 2.874, 6.104], [5.503, 6.865, 5.804], [4.252, 7.87, 5.812], [8.447, 7.436, 10.907], [1.772, 9.63, 11.536], [0.134, 0.608, 10.167], [9.069, 6.907, 8.118], [4.816, 9.271, 5.096], [0.083, 8.364, 9.856], [3.12, 7.665, 9.526], [1.205, 4.544, 13.938], [2.5, 8.381, 8.161], [2.096, 2.129, 6.496], [8.59, 2.023, 6.297], [2.866, 0.356, 11.519], [5.71, 4.23, 5.523], [5.738, 3.947, 8.788], [8.27, 8.567, 12.076], [4.4, 10.234, 11.291], [3.335, 2.199, 14.004], [10.214, 5.675, 10.183], [1.685, 7.072, 7.625], [0.053, 6.23, 5.886], [9.991, 10.393, 6.013], [1.025, 9.971, 6.239], [0.601, 4.58, 12.453], [6.66, 10.376, 8.475], [6.28, 5.552, 6.311], [3.852, 8.416, 7.279], [5.303, 1.534, 5.222], [3.381, 3.003, 6.07], [5.571, 2.79, 7.649], [1.128, 8.597, 5.41], [0.713, 3.266, 10.203], [5.718, 0.02, 5.67], [2.946, 6.941, 5.319], [9.619, 1.376, 16.201], [8.118, 8.876, 18.659], [6.441, 9.17, 23.084], [3.567, 7.269, 18.789], [9.871, 7.844, 18.853], [6.439, 3.923, 23.085], [6.159, 1.319, 15.986], [8.192, 3.597, 24.896], [8.191, 8.848, 24.897], [4.689, 5.037, 23.379], [4.694, 7.742, 20.949], [9.944, 5.319, 19.288], [10.031, 1.086, 20.76], [9.94, 9.171, 23.08], [1.198, 1.155, 24.844], [8.19, 10.286, 23.371], [0.95, 3.955, 19.532], [2.91, 0.999, 20.669], [8.188, 4.203, 19.469], [9.943, 1.196, 22.89], [4.692, 1.155, 24.843], [2.937, 3.924, 23.086], [6.439, 5.288, 19.238], [9.594, 2.887, 20.07], [4.692, 10.285, 23.372], [4.74, 10.386, 21.163], [1.188, 3.595, 24.904], [1.631, 5.781, 17.135], [3.646, 6.982, 15.953], [6.44, 6.447, 22.894], [2.94, 7.701, 24.475], [8.171, 7.904, 20.652], [2.94, 2.448, 24.471], [4.927, 3.907, 19.484], [9.941, 2.45, 24.472], [4.421, 2.35, 20.663], [1.004, 9.074, 19.034], [1.186, 8.848, 24.898], [1.19, 5.036, 23.378], [9.914, 6.742, 20.697], [2.484, 8.722, 14.417], [2.943, 1.201, 22.883], [8.204, 0.39, 21.288], [2.994, 6.432, 20.781], [4.686, 3.595, 24.899], [6.477, 6.692, 20.728], [4.844, 9.107, 19.414], [9.943, 3.92, 23.085], [8.183, 1.158, 24.841], [1.176, 5.254, 21.241], [1.196, 6.408, 24.847], [1.189, 10.287, 23.37], [2.885, 9.818, 19.46], [2.945, 6.451, 22.891], [2.939, 9.175, 23.089], [9.94, 6.447, 22.894], [8.192, 6.407, 24.849], [8.67, 6.262, 15.262], [6.369, 1.158, 20.782], [6.438, 1.198, 22.885], [4.692, 8.845, 24.897], [6.441, 7.699, 24.476], [4.431, 4.617, 17.418], [8.203, 5.388, 21.228], [9.941, 7.703, 24.473], [6.059, 5.534, 14.279], [4.723, 5.2, 21.199], [6.438, 2.45, 24.469], [8.192, 5.037, 23.376], [4.69, 6.404, 24.853], [1.134, 10.388, 21.232], [7.992, 3.44, 15.138], [5.438, 10.044, 14.02], [4.836, 7.611, 13.414], [8.135, 8.184, 13.696], [6.139, 1.122, 14.211], [7.718, 4.982, 14.272], [1.58, 8.564, 17.102], [8.409, 3.623, 17.573], [3.344, 6.029, 17.445], [4.923, 2.408, 13.598], [9.69, 3.06, 16.395], [2.528, 3.59, 13.997], [3.013, 1.615, 18.358], [1.319, 7.679, 20.49], [6.814, 2.986, 20.25], [2.897, 4.814, 19.382], [1.418, 2.329, 20.571], [3.436, 1.677, 15.574], [8.516, 2.458, 10.789], [0.534, 3.258, 17.624], [4.332, 1.324, 17.193], [6.375, 7.837, 18.874], [10.394, 8.161, 15.073], [8.217, 8.579, 16.57], [1.637, 7.689, 15.471], [8.207, 4.708, 12.637], [4.585, 10.097, 17.478], [9.909, 10.364, 19.113], [5.455, 2.337, 18.158]]}, "structure_after_r2SCAN": {"cell_angstrom": [10.5, 10.5, 30.0], "elements": "O Si O Si O O O O O O Si O Si O O O O Si O Si O O O Si O O Si O O O O Si Si Si O O Si O Si O O O O O O O Si Si Si O Si O Si Si O Si O O O O Si O Si Si O O O O O O Si O O Hf O O O O O O O Hf O O Hf O O Hf Hf Hf Hf O O O O O Hf O O O O O Hf O Hf Hf Hf O Hf O Hf Hf O O O Hf O Hf Hf O O O O Hf O O O O O O Hf O O Hf O O Hf O O Hf Hf O O O O Sr O W W O O W O W O O O O O O O Sr O W O O O W O O O O", "tags": "1000110001011011010110111001100111110001110011100010011110000100000001001121121222111222111222112121122121211221121121122122122221122211211222111111111111111111111111111111", "positions_angstrom": [[2.845, 0.878, 12.93], [8.499, 0.38, 6.319], [6.005, 5.307, 7.912], [9.253, 5.872, 6.854], [1.562, 5.78, 14.288], [6.805, 3.512, 9.838], [2.183, 1.842, 8.1], [8.112, 10.235, 7.763], [0.698, 2.908, 6.18], [6.085, 8.975, 9.194], [9.8, 2.844, 7.027], [2.322, 5.497, 10.738], [1.12, 1.758, 9.358], [5.594, 0.103, 7.293], [6.796, 9.061, 11.739], [7.722, 1.15, 12.832], [1.512, 9.627, 7.769], [5.859, 9.747, 10.596], [10.091, 1.973, 8.363], [9.618, 7.017, 9.651], [4.346, 4.744, 9.473], [7.318, 10.379, 5.307], [6.614, 0.635, 9.957], [3.735, 6.145, 10.167], [4.644, 6.669, 11.358], [7.854, 5.862, 6.022], [1.434, 7.113, 6.005], [9.543, 9.486, 11.846], [2.474, 1.287, 10.367], [1.994, 0.681, 5.74], [9.397, 4.352, 7.393], [9.081, 7.641, 14.872], [0.287, 9.598, 10.776], [0.967, 4.699, 10.729], [6.946, 9.736, 18.761], [0.273, 3.514, 14.712], [5.011, 2.874, 6.104], [5.503, 6.865, 5.804], [4.252, 7.87, 5.812], [8.49, 7.309, 10.824], [1.754, 9.514, 11.477], [0.132, 0.563, 10.13], [9.069, 6.907, 8.118], [4.816, 9.271, 5.096], [0.109, 8.315, 9.789], [3.12, 7.662, 9.523], [1.31, 4.264, 13.733], [2.5, 8.381, 8.161], [2.096, 2.129, 6.496], [8.59, 2.023, 6.297], [2.882, 0.196, 11.429], [5.71, 4.23, 5.523], [5.738, 3.947, 8.788], [8.301, 8.464, 11.933], [4.404, 10.076, 11.217], [3.506, 2.051, 13.776], [10.299, 5.618, 10.082], [1.685, 7.072, 7.625], [0.053, 6.23, 5.886], [9.991, 10.393, 6.013], [1.025, 9.971, 6.239], [0.611, 4.404, 12.314], [6.66, 10.376, 8.475], [6.28, 5.552, 6.311], [3.852, 8.416, 7.279], [5.303, 1.534, 5.222], [3.381, 3.003, 6.07], [5.571, 2.79, 7.649], [1.128, 8.597, 5.41], [0.833, 3.226, 10.11], [5.718, 0.02, 5.67], [2.946, 6.941, 5.319], [9.707, 0.78, 15.363], [8.482, 8.392, 18.303], [6.791, 8.613, 22.518], [3.891, 6.594, 18.254], [10.268, 7.348, 18.446], [6.788, 3.366, 22.519], [6.424, 1.383, 15.637], [8.541, 3.04, 24.33], [8.541, 8.292, 24.331], [5.039, 4.48, 22.813], [5.016, 7.223, 20.397], [10.242, 4.767, 18.65], [10.372, 0.62, 20.218], [10.289, 8.614, 22.515], [1.547, 0.598, 24.278], [8.539, 9.729, 22.805], [1.286, 3.41, 18.831], [3.279, 0.547, 20.097], [8.505, 3.64, 18.942], [10.293, 0.64, 22.324], [5.041, 0.598, 24.277], [3.287, 3.367, 22.52], [6.761, 4.722, 18.686], [9.972, 2.421, 19.57], [5.041, 9.728, 22.806], [5.088, 9.859, 20.584], [1.538, 3.038, 24.338], [1.914, 4.695, 17.016], [3.648, 6.32, 15.554], [6.79, 5.89, 22.328], [3.289, 7.144, 23.909], [8.51, 7.343, 20.178], [3.289, 1.891, 23.905], [5.279, 3.33, 19.094], [10.29, 1.894, 23.906], [4.812, 1.854, 20.372], [1.341, 8.618, 18.706], [1.535, 8.291, 24.332], [1.54, 4.479, 22.812], [10.282, 6.134, 20.141], [2.868, 8.433, 14.066], [3.292, 0.644, 22.318], [8.548, -0.143, 20.717], [3.338, 5.885, 20.245], [5.036, 3.038, 24.333], [6.812, 6.145, 20.169], [5.191, 8.579, 18.872], [10.293, 3.363, 22.519], [8.533, 0.601, 24.275], [1.467, 4.7, 20.637], [1.546, 5.851, 24.282], [1.538, 9.73, 22.804], [3.26, 9.354, 18.856], [3.294, 5.894, 22.325], [3.288, 8.618, 22.523], [10.289, 5.89, 22.328], [8.542, 5.85, 24.283], [9.083, 5.994, 14.844], [6.711, 0.669, 20.201], [6.788, 0.641, 22.319], [5.041, 8.288, 24.331], [6.791, 7.142, 23.91], [4.763, 3.905, 16.936], [8.569, 4.858, 20.672], [10.29, 7.146, 23.907], [6.347, 5.352, 14.179], [5.124, 4.698, 20.695], [6.788, 1.893, 23.903], [8.542, 4.48, 22.81], [5.04, 5.847, 24.287], [1.486, 9.851, 20.625], [8.196, 3.143, 14.757], [5.627, 10.006, 13.848], [5.221, 7.461, 13.332], [8.209, 7.99, 13.52], [6.311, 1.094, 13.844], [7.974, 4.746, 13.987], [1.88, 8.034, 16.749], [8.567, 2.737, 17.163], [3.586, 5.257, 17.011], [5.04, 2.291, 13.199], [9.836, 2.387, 15.912], [2.703, 3.444, 13.778], [3.531, 1.388, 18.051], [1.709, 7.152, 20.055], [7.235, 2.539, 19.984], [3.33, 4.196, 18.994], [1.754, 1.815, 19.998], [3.751, 1.526, 15.317], [8.595, 2.398, 10.564], [0.688, 2.315, 17.142], [4.814, 1.012, 16.807], [6.716, 7.296, 18.38], [10.662, 8.037, 14.638], [8.544, 8.209, 16.268], [1.873, 7.451, 15.041], [8.283, 4.529, 12.312], [4.942, 9.772, 16.919], [10.221, 9.881, 18.606], [6.014, 1.638, 18.04]]}, "run_times": ["melt and quench of 2 cells with the learned potential PET-MAD, 64 runs (172 atoms): 2,326 to 5,954 s each on 4 vCPUs (AMD EPYC, Intel Xeon).", "r²SCAN relaxation, 128 runs (172 atoms): 147 to 1,812 s each on 16 vCPUs (AMD EPYC, Intel Xeon).", "HSE06 single point, 4 runs (172 atoms): 486 to 867 s each on 16 vCPUs (AMD EPYC, Intel Xeon)."]}